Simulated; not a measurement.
{"formula": "Y2Rh3Pt", "space_group": "R-3m", "property": "surface energy and work function", "of": {"face": "(0 1 -1 2)", "terminations": ["Y, with RhPt at 0.94 Å beneath it as cut", "2 Rh, with Y at 0.95 Å beneath it as cut"]}, "method": {"name": "r²SCAN on a slab", "program": "dft", "known_error": "In our r²SCAN tests, work functions were 0.2 eV too low on average and up to 0.7 (37 faces of 16 crystals), and five elements' mean surface energies within 21% of measurement; compounds' are untested."}, "notes": ["The surface stress is rough: in our test on one face of a metal, it went from 0.8 to 1.9 N/m with the mesh and the thickness.", "The slab's two sides differ, so its energy and stress are their means, and any pair of numbers is in the order of the terminations.", "The slab is bare and stoichiometric. A learned potential (PET-OMat) chose its cut and starting positions, from which r²SCAN relaxed it, with its middle held. A reconstruction may have been missed, and no other thickness was tried.", "The values leave out spin–orbit coupling."], "values": {"mean_surface_energy_J_per_m2": 1.94, "work_function_eV": [3.03, 4.28], "mean_tensile_surface_stress_averaged_over_directions_N_per_m": 2.1, "outer_atoms_move_out_from_slab_middle_A": [{"Y": -0.16}, {"Rh": -0.19}]}, "structure": {"cell": {"a": 5.322, "c": 13.072}, "sites": [["Y", "6c", 0, 0, 0.3758], ["Rh", "9d", 0.5, 0, 0.5], ["Pt", "3a", 0, 0, 0]], "relaxed_in": "r²SCAN", "starting_structure": "a calculated one from the Alexandria database", "slab": {"atoms": 24, "thickness_A": 15.1, "surface_cell": {"a": 5.32, "b": 5.33, "gamma": 90.0}}}, "ground_state": {"method": "r²SCAN", "program": "dft", "energy_above_hull_meV_per_atom": 0, "magnetic_order": "none"}, "notes_on_the_results": {"notes": ["The cut breaks 28.2 Y–Rh (3.12 to 3.14 Å), 7.0 Rh–Pt (2.67 Å), 7.0 Rh–Rh (2.66 Å), 7.0 Y–Pt (3.12 Å) and 7.0 Y–Y (3.27 Å) bonds per nm², for the two new faces together.", "Another cut of this face gives 1.87 J/m², as the mean of its two sides.", "Another cut of this face gives 1.89 J/m²."]}, "run_times": {"this_property": ["The learned potential PET-OMat, first guess at the structure, which DFT may not use (6 atoms): 9 s on 4 vCPUs (AMD EPYC).", "The learned potential PET-OMat, screening and relaxations of candidate slabs, 4 runs (at most 112 atoms): from 34 s (1 face) to 2.4 min (12 faces) on 16 vCPUs, summing to 4.3 min.", "r²SCAN relaxation in a fixed cell, 8 runs (cell with vacuum): from 21 s (24 atoms, 49 k-points, 4 steps) to 3.3 min (48 atoms, 28 k-points, 5 steps) on 16 vCPUs (Intel Xeon), summing to 13 min.", "r²SCAN single point, 11 runs: from 43 s (12 atoms, 990 k-points) to 3.2 min (24 atoms, 121 k-points, cell with vacuum) on 16 vCPUs (Intel Xeon), summing to 18 min.", "r²SCAN single point, 3 runs (6 atoms): from 37 s (1,815 k-points) to 78 s (2,178 k-points) on 4 vCPUs (Intel Xeon), summing to 3.0 min.", "Together these used 9.6 vCPU-hours.", "These runs were for 8 cuts of its faces together."]}}